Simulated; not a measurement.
{"formula": "Sc5Pd2", "space_group": "Cccm", "property": "relaxed structure and formation energy", "method": {"name": "r²SCAN", "program": "dft", "known_error": "On alloys and other crystals with few anions or none in our tests, it missed measured formation enthalpies by 0.05 eV per atom and volumes by 1.5% on average. Its competing phases and elements may have used any of our builds. Put on one zero, their energies agreed within 0.13 meV per atom in nine of ten, but about one magnetic run in fifty ended in another state."}, "notes": ["A learned potential took the relaxation's first steps, and DFT finished it. No distortion of lower symmetry was looked for, except any that an order of spins or orbitals brings, so the crystal may be unstable against one.", "The hull is built from a list of measured and predicted phases of these elements, in the same method. Most of those were relaxed by a learned potential and then loosely by DFT, which in a few left the potential's cell as it was.", "In our tests the cohesive energies of 22 transition metals missed by 0.4 eV per atom on average, and a compound carries its elements' errors in proportion.", "The states at the Fermi level are averaged over about 0.1 eV.", "A label such as Sc1 counts that element's sites, in the structure's order.", "The formation energy is relative to hcp Sc (ferromagnetic in r²SCAN, unlike the real metal; the moments lower that metal by about 40 meV per Sc atom) and fcc Pd (ferromagnetic in r²SCAN, unlike the real metal; the moments lower that metal by about 10 meV per Pd atom).", "Our list of phases has no other structure of this formula, so none was compared."], "structure": {"cell": {"a": 6.607, "b": 13.806, "c": 6.389}, "sites": [["Sc", "4a", 0, 0, 0.25], ["Sc", "8h", 0, 0.2265, 0.25], ["Sc", "8l", 0.1468, 0.41, 0], ["Pd", "8l", 0.2446, 0.6218, 0]], "relaxed_in": "r²SCAN", "before_relaxation": {"source": "a calculated one from the Alexandria database", "space_group": "Cccm", "cell": {"a": 6.653, "b": 13.827, "c": 6.371}, "sites": [["Sc", "4a", 0, 0, 0.25], ["Sc", "8h", 0, 0.2268, 0.25], ["Sc", "8l", 0.1482, 0.4099, 0], ["Pd", "8l", 0.243, 0.6216, 0]]}}, "values": {"formation_energy_eV_per_atom": -0.527, "energy_above_hull_meV_per_atom": 40, "cohesive_energy_eV_per_atom": 4.58, "band_gap_eV": 0.0, "states_at_fermi_level_per_eV_per_atom": 0.79, "unenhanced_sommerfeld_coefficient_mJ_per_K2_per_mol_of_atoms": 1.86, "density_g_per_cm3": 4.99, "volume_Å3_per_atom": 20.81, "magnetic_order": "none", "dimensions_of_bonding": 3, "is_polar": false, "nearest_neighbours_Å": {"Sc–Pd": 2.62}, "neighbours": {"Sc1": "4 Pd at 2.87 Å and 8 Sc (4 at 3.09, 2 at 3.13 and 2 at 3.19 Å) [distorted cuboctahedron]", "Sc2": "4 Pd (2 at 2.74 and 2 at 3.09 Å, the nearest two 116° apart) and 9 Sc at 3.13 to 3.40 Å", "Sc3": "4 Pd (1 at 2.62, 1 at 2.99 and 2 at 3.29 Å) and 7 Sc (2 at 3.09, 3 at 3.15 and 2 at 3.40 Å)", "Pd": "10 Sc at 2.62 to 3.29 Å"}, "shortest_distances_of_other_pairs_Å": {"Pd–Pd": 3.54}, "lowest_mixture_of_other_formulas": [{"formula": "Sc2Pd", "space_group": "Fd-3m", "share_of_atoms": 0.857, "formation_energy_eV_per_atom": -0.662, "structure_is_from": "the Materials Project"}, {"formula": "Sc", "share_of_atoms": 0.143}], "energy_above_that_mixture_meV_per_atom": 40}, "notes_on_the_results": {"notes": ["The relaxed crystal is itself among the listed phases, one from Alexandria.", "No lower state came from starting with parallel or opposed spins."]}, "run_times": {"relaxation_and_ground_state": ["The learned potential PET-MAD, first guess at the structure, which DFT may not use (14 atoms): 11 s on 4 vCPUs (AMD EPYC).", "r²SCAN single point, 3 runs (14 atoms): from 18 s (128 k-points, light settings) to 31 s (36 k-points, spin-polarised) on 4 vCPUs (AMD EPYC), summing to 67 s.", "r²SCAN single point, 9 runs: from 10 s (14 atoms, 128 k-points, spin-polarised, light settings) to 48 s (28 atoms, 96 k-points, spin-polarised, light settings) on 16 vCPUs (AMD EPYC), summing to 3.0 min.", "r²SCAN relaxation (14 atoms, 128 k-points, 6 steps): 16 s on 16 vCPUs (AMD EPYC).", "r²SCAN single point with band energies (14 atoms, 144 k-points, bands at 147 k-points): 15 s on 16 vCPUs (AMD EPYC).", "Together these used 61 vCPU-minutes."]}}